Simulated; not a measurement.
{"formula": "TeO3", "space_group": "C2/m", "property": "infrared spectrum", "method": {"name": "r²SCAN+rVV10, from the harmonic vibrations at Γ and the Born charges, with the response to a field in r²SCAN", "program": "dft", "known_error": "In our tests of r²SCAN on 200 measured infrared and Raman lines of 41 crystals, half of the frequencies were within 1.6% and nine in ten within 7%, soft ones worst, but no intensity was compared with a measurement."}, "notes": ["By symmetry, the optical modes are 6Ag + 6Bg, seen in Raman spectra alone; and 4Au + 5Bu, seen in infrared spectra alone.", "Only a few kinds of bond are examined in naming a mode's motion, so it may also stretch others.", "The lines are at their harmonic, transverse frequencies. Stability away from Γ wasn't calculated. Intensities are areas, averaged over directions and for a mole of the formula as it's written. A relative one has the largest as 100, and is null where symmetry forbids the line. Brackets give the direction of the field that is absorbed. Only the main shares of the kinetic energy are given.", "The values leave out spin–orbit coupling.", "The remaining notes are on the crystal's structure and ground state.", "The gap in r²SCAN+rVV10 is typically 20 to 30% too narrow, by our tests."], "caution": "Some of these results are doubtful; see the notes after them.", "structure": {"cell": {"a": 5.166, "b": 8.939, "c": 4.975, "beta": 109.62}, "sites": [["Te", "4g", 0, 0.1664, 0], ["O", "4i", 0.1961, 0, 0.2314], ["O", "8j", 0.2375, 0.1885, 0.7707]], "relaxed_in": "r²SCAN+rVV10", "starting_structure": "a calculated one from the Alexandria database"}, "values": {"infrared_active_lines": 9, "strongest_line_cm-1": 552, "its_intensity_km_per_mol": 714, "total_intensity_km_per_mol": 2258, "highest_polar_longitudinal_frequency_cm-1": 726, "lines": [{"frequency_cm-1": 133, "symmetry": "Bg", "relative_intensity": null, "raman_active": true, "kinetic_energy": "Te 94%"}, {"frequency_cm-1": 211, "symmetry": "Bg", "relative_intensity": null, "raman_active": true, "kinetic_energy": "O 99%"}, {"frequency_cm-1": 218, "symmetry": "Ag", "relative_intensity": null, "raman_active": true, "kinetic_energy": "O 99%"}, {"frequency_cm-1": 248, "symmetry": "Bu (⊥ b)", "relative_intensity": 1, "raman_active": false, "kinetic_energy": "O 97%"}, {"frequency_cm-1": 294, "symmetry": "Ag", "relative_intensity": null, "raman_active": true, "kinetic_energy": "O 100%"}, {"frequency_cm-1": 322, "symmetry": "Bu (⊥ b)", "relative_intensity": 38, "raman_active": false, "kinetic_energy": "O 87%"}, {"frequency_cm-1": 328, "symmetry": "Au (∥ b)", "relative_intensity": 41, "raman_active": false, "kinetic_energy": "O 86%"}, {"frequency_cm-1": 339, "symmetry": "Bg", "relative_intensity": null, "raman_active": true, "kinetic_energy": "Te 95%"}, {"frequency_cm-1": 341, "symmetry": "Ag", "relative_intensity": null, "raman_active": true, "kinetic_energy": "Te 94%"}, {"frequency_cm-1": 534, "symmetry": "Bg", "relative_intensity": null, "raman_active": true, "kinetic_energy": "O 100%", "motion": "stretches Te–O"}, {"frequency_cm-1": 545, "symmetry": "Ag", "relative_intensity": null, "raman_active": true, "kinetic_energy": "O 100%", "motion": "stretches Te–O"}, {"frequency_cm-1": 552, "symmetry": "Bu (⊥ b)", "relative_intensity": 100, "raman_active": false, "kinetic_energy": "O 86%", "motion": "stretches Te–O"}, {"frequency_cm-1": 557, "symmetry": "Au (∥ b)", "relative_intensity": 97, "raman_active": false, "kinetic_energy": "O 86%", "motion": "stretches Te–O"}, {"frequency_cm-1": 586, "symmetry": "Au (∥ b)", "relative_intensity": 5, "raman_active": false, "kinetic_energy": "O 100%", "motion": "stretches Te–O"}, {"frequency_cm-1": 588, "symmetry": "Bu (⊥ b)", "relative_intensity": 5, "raman_active": false, "kinetic_energy": "O 100%", "motion": "stretches Te–O"}, {"frequency_cm-1": 620, "symmetry": "Bg", "relative_intensity": null, "raman_active": true, "kinetic_energy": "O 94%", "motion": "stretches Te–O"}, {"frequency_cm-1": 643, "symmetry": "Bu (⊥ b)", "relative_intensity": 29, "raman_active": false, "kinetic_energy": "O 75%, Te 25%", "motion": "stretches Te–O"}, {"frequency_cm-1": 668, "symmetry": "Ag", "relative_intensity": null, "raman_active": true, "kinetic_energy": "O 100%", "motion": "stretches Te–O"}, {"frequency_cm-1": 688, "symmetry": "Au (∥ b)", "relative_intensity": 0, "raman_active": false, "kinetic_energy": "O 100%", "motion": "stretches Te–O"}, {"frequency_cm-1": 692, "symmetry": "Ag", "relative_intensity": null, "raman_active": true, "kinetic_energy": "O 95%", "motion": "stretches Te–O"}, {"frequency_cm-1": 694, "symmetry": "Bg", "relative_intensity": null, "raman_active": true, "kinetic_energy": "O 95%", "motion": "stretches Te–O"}]}, "ground_state": {"method": "r²SCAN+rVV10", "program": "dft", "energy_above_hull_meV_per_atom": 72, "magnetic_order": "none"}, "notes_on_the_results": {"notes": ["The second strongest line, at 557 cm⁻¹, is 97% as strong as the strongest, so a small error could make them change places.", "The Born charges, as means over directions and each element's atoms, are 4.73 for Te and −1.58 for O. A line's dipole needn't follow from the mean Born charges, since their principal values run from 2.76 to 5.72 for Te and from −2.67 to −0.85 for O.", "The remaining notes are on the crystal's structure and ground state.", "The crystal lies 72 meV per atom above another structure of this formula, a measured one (COD 7035629) in space group R-3c, whose strongest bonds, judged by their lengths, form a three-dimensional network."]}, "run_times": {"this_property": ["r²SCAN+rVV10 finite-difference Γ-point phonons with their ground state (8 atoms, 100 k-points): 28 s on 16 vCPUs (AMD EPYC).", "r²SCAN DFPT permittivity and Born charges with their ground state (8 atoms, 100 k-points, further k-points of its own for the field's response): 12 s on 16 vCPUs (AMD EPYC).", "Together these used 11 vCPU-minutes."]}}